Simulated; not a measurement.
{"formula": "La2CuO4", "space_group": "I4/mmm", "property": "refractive index and optical absorption", "method": {"name": "r²SCAN by independent particles, moved to HSE06's gap, without excitons, local fields, phonons or spin–orbit coupling", "program": "dft", "known_error": "We have no test on magnets, and in our tests on 54 other crystals with direct gaps over 1.2 eV, it missed the refractive index measured below the gap by 3% on average."}, "notes": ["The onsets share the error of HSE06's gap. In our tests on nine magnetic oxides of copper, HSE06's gap was always wider than the measured one, by 1.4 eV on average.", "The remaining notes are on the crystal's structure and ground state.", "r²SCAN can choose the wrong magnetic order, or give one to a crystal that really has none."], "caution": "Some of these results are doubtful; see the notes after them.", "values": {"refractive_index_at_long_wavelengths": 2.28, "electronic_permittivity": 5.18, "refractive_index_at_589_nm": 2.48, "refractive_index_at_589_nm_by_polarisation": {"across c": 2.68, "along c": 2.02}, "birefringence_at_long_wavelengths": 0.421, "birefringence_at_589_nm": 0.66, "abbe_number": null, "onset_of_direct_absorption_at_1_per_μm_eV": 2.91, "onset_above_band_gap_eV": 0.68, "onset_of_direct_absorption_at_10_per_μm_eV": 3.02, "direct_absorption_at_589_nm_per_μm": 0, "efficiency_of_an_ideal_solar_cell_0.5_μm_thick_by_direct_absorption_percent": 4.7}, "measured": ["Measured on La2CuO4 (Cmce): electronic permittivity 5."], "structure": {"cell": {"a": 3.991, "c": 12.625}, "sites": [["La", "4e", 0, 0, 0.3515], ["Cu", "2a", 0, 0, 0], ["O", "4c", 0, 0.5, 0], ["O", "4d", 0, 0.5, 0.25]], "relaxed_in": "r²SCAN", "starting_structure": "a calculated one from the Materials Project"}, "ground_state": {"method": "r²SCAN", "program": "dft", "energy_above_hull_meV_per_atom": 0, "magnetic_order": "antiferromagnetic"}, "notes_on_the_results": {"notes": ["Every transition is moved up by 1.89 eV, which makes the least direct gap 2.63 eV, as in HSE06. The band gap in HSE06 is 2.23 eV, and without phonons nothing is absorbed between the two.", "The transition across r²SCAN's least direct gap is forbidden or nearly so: its Kane energy 2|p|²/m is under 0.01 eV. The first transition at that point whose mean Kane energy is 1 eV or more lies 2.82 eV higher.", "Some polarisation reaches 1 per μm at 2.90 eV, and at 3.05 eV all of them do, a spread of 0.15 eV. By axis, it is first reached at 2.90 eV across c and 3.05 eV along c.", "Up to 10 eV, the mean ε₂, smoothed, has peaks of 11 at 3.1 eV and 5.2 at 9.1 eV.", "The mean index rises by 0.2801 from 656 to 486 nm, for an Abbe number of 5.3, which doesn't count, since the crystal absorbs at or near those wavelengths.", "Sunlight (AM1.5G) offers 10.1 mA/cm² above the band gap of 2.23 eV, of which a film 500 nm thick on a mirror, with no reflection at its front, absorbs 2.7. With only the radiative loss of a perfect absorber with that gap, a film's efficiency would be 4.7%. That counts only direct absorption. With so indirect a gap a real film also absorbs with a phonon's help, as silicon does, and could be far more efficient. That is as uncertain as the absorption near the edge.", "The shift exceeds the gap that it corrects, so the strength of the absorption near the edge is uncertain. Where that absorption is strong, the index is uncertain too, even at long wavelengths. In a magnet one shift for all transitions is crude, and those within an ion's own shell, which colour many such crystals, are missing. r²SCAN misplaces the f levels of La, so the transitions from or to them are unreliable.", "The remaining notes are on the crystal's structure and ground state.", "Without a U, the gap in r²SCAN of a compound with moments on an open d shell can be several times too narrow."]}, "run_times": {"this_property": ["HSE06 single point with band energies (14 atoms, 36 k-points, bands at 5 k-points, spin-polarised): 3.0 min on 16 vCPUs (Intel Xeon).", "r²SCAN single point with independent-particle optics, 2 runs (14 atoms, 200 k-points, spin-polarised): 20 s (1 k-point for the optics, 67 empty bands) and 6.9 min (92 empty bands) on 16 vCPUs (AMD EPYC).", "Together these used 2.7 vCPU-hours."]}}